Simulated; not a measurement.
{"formula": "Ag2Au3Zn7", "space_group": "P2/m", "property": "Bader charges", "method": {"name": "r²SCAN, with Bader's analysis of the density", "program": "our DFT code", "known_error": "In our tests on over 100 crystals, our DFT code's and VASP's mean charges of an element differed by 0.01 e in the median, and by about 0.3 e at most, in perchlorates, where our DFT code's match a calculation with all the electrons."}, "notes": ["Sites are numbered by element in the order of the structure's list, and are given only where an element's atoms differ by 0.05 e or more.", "A Bader charge is not an oxidation state: in a salt it's usually smaller, and in an alloy it also counts how the atoms share the space.", "Our own script averages the atoms' charges, and gives any maximum of the density on a bond between two like atoms of a non-metal or metalloid to those atoms.", "Electrons between the atoms, as in an electride, count as an atom's unless the density has a maximum there.", "The values leave out spin–orbit coupling."], "structure": {"cell": {"a": 4.335, "b": 2.791, "c": 16.135, "beta": 97.32}, "sites": [["Ag", "2m", 0.1498, 0, 0.2914], ["Au", "1a", 0, 0, 0], ["Au", "2n", 0.3006, 0.5, 0.6057], ["Zn", "1e", 0.5, 0.5, 0], ["Zn", "2m", 0.2279, 0, 0.4534], ["Zn", "2m", 0.3995, 0, 0.8124], ["Zn", "2n", 0.0805, 0.5, 0.1459]], "relaxed_in": "r²SCAN", "starting_structure": "a calculated one from the Alexandria database"}, "values": {"mean_charges_e": {"Ag": -0.07, "Au": -0.62, "Zn": 0.28}, "charges_of_unlike_sites_e": {"Au1": -0.76, "Au2": -0.54, "Zn1": 0.46, "Zn2": 0.46, "Zn3": 0.1, "Zn4": 0.21}, "mean_basin_volumes_Å3": {"Ag": 17.6, "Au": 20.6, "Zn": 13.8}}, "ground_state": {"method": "r²SCAN", "program": "our DFT code", "energy_above_hull_meV_per_atom": 90, "magnetic_order": "none"}, "run_times": {"this_property": ["Our DFT code, r²SCAN single point with Bader charges (12 atoms, 450 k-points): 60 s on 16 vCPUs (Intel Xeon)."]}}